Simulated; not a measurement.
{"formula": "Ca2NiAu3Al4", "space_group": "P-4m2", "property": "plasma frequency and Fermi velocity", "method": {"name": "r²SCAN", "program": "The DFT code and BoltzTraP2 26.3.1", "known_error": "In our tests on 28 metals, its plasma frequencies missed the measured ones by 13% in the median and were mostly too high, most of all in the magnets Fe and FeSn, at 1.7 and 2.6 times the measured."}, "notes": ["BoltzTraP2 interpolated the bands from 1672 irreducible k-points. The sums over the Fermi surface are at 300 K, without spin–orbit coupling. The plasma frequency is Drude's, unscreened. All electrons are taken to have one mean free path λ, which isn't calculated. Correlations that make electrons heavier are left out."], "values": {"plasma_frequency_eV": 4.81, "rms_fermi_velocity_1e5_m_per_s": 6.11, "resistivity_times_mean_free_path_1e-16_ohm_m2": 13.5, "lowest_plasma_frequency_eV": 2.57, "highest_plasma_frequency_eV": 5.61, "resistivity_times_mean_free_path_along_best_axis_1e-16_ohm_m2": 10.1, "resistivity_times_mean_free_path_along_worst_axis_1e-16_ohm_m2": 42.4}, "structure": {"cell": {"a": 4.258, "c": 10.616}, "sites": [["Ca", "2g", 0, 0.5, 0.2442], ["Ni", "1a", 0, 0, 0], ["Au", "1b", 0.5, 0.5, 0], ["Au", "2g", 0, 0.5, 0.6402], ["Al", "1c", 0.5, 0.5, 0.5], ["Al", "1d", 0, 0, 0.5], ["Al", "2g", 0, 0.5, 0.8798]], "relaxed_in": "r²SCAN", "starting_structure": "a calculated one from the Alexandria database"}, "ground_state": {"method": "r²SCAN", "program": "dft", "energy_above_hull_meV_per_atom": 94, "magnetic_order": "none"}, "notes_on_the_results": {"notes": ["The plasma frequency is 5.61 eV in the ab plane and 2.57 along c, with a root mean square of 4.81. On their own k-mesh, these sums have 0.46 states per eV and atom at the Fermi level.", "The resistivity times λ is 10.1 × 10⁻¹⁶ Ω m² in the ab plane and 42.4 along c, with a harmonic mean of 13.5."]}, "run_times": {"this_property": ["r²SCAN single point with band energies (10 atoms, 256 k-points, bands at 50 k-points): 40 s on 4 vCPUs (Intel Xeon).", "r²SCAN single point with band energies, 9 runs (10 atoms, 256 k-points): from 16 s to 34 s (both of those: bands at 320 k-points) on 16 vCPUs (Intel Xeon), summing to 3.8 min.", "BoltzTraP2, band interpolation and Boltzmann transport, 5 runs (10 atoms): from 4 s (9 bands, 50 irreducible k-points) to 27 s (10 bands, 1,672 irreducible k-points) on 4 vCPUs (AMD EPYC), summing to 49 s.", "Together these used 66 vCPU-minutes."]}}